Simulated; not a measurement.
{"material": "amorphous SiO₂/largely crystalline HfO₂ with an oxide layer of 75% Nb and 25% Ga", "family": "dipole layers between amorphous silica and largely crystalline hafnia", "design": {"dopant": "Ga", "codopant": "Nb", "share": 75}, "added_cations_1e14_per_cm2": {"Ga": 1.81, "Nb": 5.44}, "method": "Learned potentials made this structure. NEP89 quenched the two films, and PET-MAD relaxed them, and then, with every mass set to 25 u, melted the middle of the stack at 5000 K, held it at 3200 K for 4.5 ps, cooled it to 1400 K in 9 ps and then to 100 K, and relaxed it. r²SCAN at 500 eV (PAW, Γ point, dipole correction) then relaxed it for up to 12 steps, towards 0.12 eV/Å. Atoms tagged 0 stayed where the potentials put them, and those tagged 2 moved as one body. The undoped stacks' and crystalline oxides' values were calculated beforehand in the DFT code, with the same PAW files. A threshold shift is the vacuum step of a blank, which is the same stack with a layer of HfO₂, less this stack's.", "check_against_measurements": "This method missed its check: for six elements, differences between mean shifts were 0.32 V off, where 0.25 was allowed and predicting no change gives 0.44. That supports a large change's direction, and not its size. The other quantities are unchecked. No measured shift was compared for Ga. No measured shift was compared for Nb.", "limits": "There is no silicon channel, gate metal or fixed charge, and the layer was put at the interface by hand. The potentials have no explicit long-range electrostatics. PET-MAD's energies favour large dipoles more than r²SCAN's do, so it probably exaggerates differences between layers. The slab's free faces can set its gap. The melt's height is fixed by an assumed volume for each oxide, which the added thickness mostly repeats.", "note": "This is one small glass. Its step scatters from glass to glass by 0.6 to 1.2 V, depending on the layer, so only the mean of many is a prediction. A state's shares are as the DFT code divides it among the atoms, and another division would give other shares.", "zero_of_the_shifts": "The blank only adds HfO₂ to HfO₂, which should shift nothing, yet its vacuum step lies 0.26 ± 0.05 V from that of the stack with no layer, for an unknown cause. So the zero of these shifts is unsure by about that much, and those from the blank were mostly more negative than the measured ones. This layer's mean shift is negative from the blank and positive from the stack with no layer, so the calculation doesn't show which way it moves a threshold.", "threshold_shift_of_all_cells_V": {"mean": -0.053, "standard_error": 0.064, "cells": 125, "mean_from_the_stack_with_no_layer": 0.201}, "r2SCAN": {"vacuum_step_hafnia_less_silica_eV": -1.825, "slab_gap_eV": 3.421, "highest_filled_state_shares": {"Si": 0.0, "O": 0.95, "Hf": 0.04, "Ga": 0.0, "Nb": 0.0}, "lowest_empty_state_shares": {"Si": 0.0, "O": 0.31, "Hf": 0.05, "Ga": 0.0, "Nb": 0.63}, "threshold_shift_V": -0.108, "largest_force_left_eV_per_angstrom": 0.108, "dopants": {"Ga": {"effective_coordination_number": 3.93, "oxygen_bond_angstrom": 1.839, "share_of_its_oxygens_on_Si": 0.38, "share_of_its_oxygens_on_Hf": 0.12}, "Nb": {"effective_coordination_number": 4.7, "oxygen_bond_angstrom": 1.913, "share_of_its_oxygens_on_Si": 0.21, "share_of_its_oxygens_on_Hf": 0.5}}, "Si_O_Si_bridges": 44, "oxygens_on_one_Si": 8, "O_O_bonds": 0}, "structure_from_the_learned_potentials": {"cell_angstrom": [10.5, 10.5, 30.0], "elements": "Si O O O O Si Si O O O Si O Si O O Si Si O Si Si O O O O O O O Si O O Si O O O O O O O Si O Si Si O O Si O Si O O O O Si O O O O Si O O O Si O O Si O O Si O O Si Si Si O Hf Hf O O O O O O O O Hf O Hf O O O O O Hf O Hf O Hf O O O O O Hf Hf O O Hf Hf O O O O O Hf Hf O O O O Hf Hf O O O O Hf Hf O O O O Hf Hf O O Hf Hf O Hf Hf O O O Hf O O O O O O Ga Nb Nb O Nb O O Nb O O O O O O O Nb O O Ga O Nb", "tags": "00000101101101110010101010110010110000110110010101101101111000011010010022122212111111222121212112212111221211122211112212211211122222211221221111111111111111111111111111", "positions_angstrom": [[2.89, 8.423, 5.997], [7.888, 6.806, 6.345], [8.286, 2.009, 7.323], [9.665, 8.575, 5.849], [4.387, 8.602, 5.421], [0.372, 3.14, 15.102], [6.776, 9.222, 8.878], [4.31, 3.596, 9.893], [3.941, 3.704, 13.393], [8.072, 8.752, 8.014], [1.432, 0.505, 12.461], [9.806, 3.507, 10.152], [1.938, 3.24, 7.064], [7.262, 0.128, 9.461], [6.201, 5.272, 12.764], [9.411, 5.104, 10.039], [1.843, 8.073, 8.538], [3.144, 2.26, 6.584], [7.579, 6.123, 12.365], [1.388, 6.0, 6.539], [6.132, 2.036, 10.772], [4.971, 0.527, 5.832], [2.076, 9.515, 12.372], [1.742, 9.541, 5.639], [8.157, 5.485, 10.999], [8.966, 5.626, 8.533], [0.186, 5.96, 10.611], [2.561, 3.064, 12.874], [0.643, 9.047, 7.997], [0.4, 2.81, 6.76], [10.014, 1.867, 10.334], [2.182, 4.626, 6.301], [4.468, 8.465, 12.098], [0.918, 1.931, 16.067], [7.006, 9.18, 5.586], [5.868, 2.868, 6.276], [1.496, 6.551, 8.07], [10.315, 5.756, 6.241], [2.978, 8.231, 12.695], [6.126, 8.338, 10.042], [8.16, 8.385, 6.42], [7.186, 0.817, 10.911], [1.312, 3.457, 13.826], [10.125, 0.452, 6.369], [8.85, 5.644, 6.91], [2.149, 3.516, 11.366], [0.329, 9.528, 6.459], [1.872, 8.039, 10.117], [4.987, 1.571, 8.335], [8.683, 1.365, 11.144], [4.548, 8.082, 16.664], [9.874, 1.693, 7.341], [0.738, 1.166, 11.146], [6.57, 10.191, 11.923], [2.157, 7.042, 5.561], [7.003, 7.636, 12.306], [6.004, 8.68, 11.632], [2.783, 5.616, 10.089], [0.354, 0.486, 13.637], [5.635, 9.435, 7.751], [4.702, 1.822, 6.743], [6.578, 3.609, 8.637], [3.113, 8.473, 7.614], [1.675, 6.549, 10.785], [2.708, 1.449, 12.845], [1.97, 3.516, 8.649], [2.78, 4.017, 9.971], [10.328, 1.296, 8.826], [8.047, 4.34, 6.446], [5.513, 2.674, 9.427], [7.188, 3.207, 7.168], [5.518, 9.542, 6.138], [3.467, 2.136, 22.751], [10.466, 0.666, 24.144], [5.282, 2.072, 18.349], [6.962, 2.136, 22.755], [5.211, 4.623, 24.521], [5.217, 7.064, 24.572], [8.719, 0.712, 20.675], [5.218, 9.873, 24.517], [0.148, 6.227, 18.683], [0.559, 8.875, 18.71], [8.737, 5.99, 20.758], [3.575, 10.063, 20.5], [10.376, 9.348, 15.858], [10.438, 4.977, 20.529], [10.463, 4.664, 22.564], [10.461, 7.387, 22.759], [10.472, 9.915, 22.56], [7.365, 0.73, 18.514], [1.719, 9.87, 24.515], [1.949, 7.302, 19.323], [3.464, 4.664, 22.565], [3.416, 4.666, 20.369], [10.464, 2.138, 22.758], [7.83, 7.275, 19.413], [1.75, 8.696, 20.922], [3.465, 7.385, 22.761], [8.712, 4.623, 24.519], [5.311, 0.166, 17.002], [6.969, 7.383, 22.752], [1.701, 2.153, 19.144], [8.716, 2.127, 19.19], [1.679, 5.972, 20.82], [1.719, 1.812, 24.567], [3.467, 0.666, 24.142], [6.987, 4.623, 20.489], [8.71, 7.068, 24.579], [9.528, 6.508, 16.237], [3.136, 0.868, 18.283], [8.819, 3.437, 20.843], [3.471, 9.91, 22.56], [6.965, 5.917, 24.148], [8.713, 3.253, 23.046], [6.93, 5.048, 15.393], [6.552, 8.84, 18.851], [2.171, 6.875, 12.283], [8.659, 8.714, 20.729], [6.964, 0.668, 24.146], [8.714, 8.503, 23.043], [5.198, 8.948, 21.028], [1.712, 4.62, 24.52], [8.718, 9.876, 24.512], [8.71, 8.436, 17.839], [7.148, 9.575, 16.987], [1.714, 8.501, 23.043], [3.568, 3.212, 18.881], [5.981, 2.722, 16.597], [2.529, 10.064, 15.83], [5.212, 1.816, 24.574], [5.214, 3.255, 23.046], [5.218, 8.501, 23.045], [1.708, 7.062, 24.573], [6.965, 9.913, 22.563], [10.46, 5.916, 24.149], [6.878, 10.145, 20.372], [6.208, 6.309, 19.966], [1.715, 3.254, 23.044], [3.462, 5.915, 24.151], [7.166, 8.167, 15.64], [8.712, 1.816, 24.573], [6.966, 4.661, 22.564], [10.484, 10.075, 20.368], [0.041, 3.672, 18.875], [10.47, 1.05, 18.855], [5.16, 0.822, 20.066], [8.118, 5.551, 18.25], [4.2, 5.336, 15.477], [3.158, 7.864, 14.284], [0.889, 0.288, 15.326], [3.658, 9.845, 17.228], [3.401, 6.927, 15.861], [1.829, 7.262, 16.938], [7.649, 2.434, 15.61], [1.792, 0.74, 20.564], [8.641, 6.161, 13.553], [9.679, 4.842, 17.458], [7.852, 0.641, 15.81], [0.458, 4.43, 16.092], [9.31, 2.914, 14.69], [1.727, 3.424, 20.799], [3.335, 8.856, 18.871], [3.433, 6.044, 18.965], [5.162, 3.83, 20.994], [5.581, 4.331, 14.241], [8.716, 3.136, 17.224], [6.806, 3.106, 19.163], [7.939, 6.614, 15.169], [6.545, 2.734, 14.041], [10.402, 8.038, 17.076]]}, "structure_after_r2SCAN": {"cell_angstrom": [10.5, 10.5, 30.0], "elements": "Si O O O O Si Si O O O Si O Si O O Si Si O Si Si O O O O O O O Si O O Si O O O O O O O Si O Si Si O O Si O Si O O O O Si O O O O Si O O O Si O O Si O O Si O O Si Si Si O Hf Hf O O O O O O O O Hf O Hf O O O O O Hf O Hf O Hf O O O O O Hf Hf O O Hf Hf O O O O O Hf Hf O O O O Hf Hf O O O O Hf Hf O O O O Hf Hf O O Hf Hf O Hf Hf O O O Hf O O O O O O Ga Nb Nb O Nb O O Nb O O O O O O O Nb O O Ga O Nb", "tags": "00000101101101110010101010110010110000110110010101101101111000011010010022122212111111222121212112212111221211122211112212211211122222211221221111111111111111111111111111", "positions_angstrom": [[2.89, 8.423, 5.997], [7.888, 6.806, 6.345], [8.286, 2.009, 7.323], [9.665, 8.575, 5.849], [4.387, 8.602, 5.421], [0.348, 3.23, 15.175], [6.776, 9.222, 8.878], [4.301, 3.572, 9.907], [3.907, 3.862, 13.488], [8.072, 8.752, 8.014], [1.509, 0.565, 12.463], [9.845, 3.536, 10.136], [1.938, 3.24, 7.064], [7.267, 0.13, 9.454], [6.331, 5.287, 12.837], [9.465, 5.138, 10.043], [1.843, 8.073, 8.538], [3.144, 2.26, 6.584], [7.702, 6.16, 12.465], [1.388, 6.0, 6.539], [6.14, 2.026, 10.765], [4.971, 0.527, 5.832], [2.288, 9.654, 12.214], [1.742, 9.541, 5.639], [8.287, 5.519, 11.1], [8.966, 5.626, 8.533], [0.255, 5.984, 10.599], [2.533, 3.205, 12.945], [0.643, 9.047, 7.997], [0.4, 2.81, 6.76], [10.038, 1.898, 10.328], [2.182, 4.626, 6.301], [4.591, 8.404, 12.192], [0.931, 1.979, 16.031], [7.006, 9.18, 5.586], [5.868, 2.868, 6.276], [1.496, 6.551, 8.07], [10.315, 5.756, 6.241], [3.049, 8.322, 12.686], [6.157, 8.344, 10.065], [8.16, 8.385, 6.42], [7.212, 0.823, 10.899], [1.241, 3.582, 13.863], [10.125, 0.452, 6.369], [8.85, 5.644, 6.91], [2.159, 3.613, 11.409], [0.329, 9.528, 6.459], [1.907, 8.06, 10.111], [4.987, 1.571, 8.335], [8.702, 1.397, 11.127], [4.592, 8.261, 16.733], [9.874, 1.693, 7.341], [0.762, 1.241, 11.182], [6.634, 10.198, 11.934], [2.157, 7.042, 5.561], [7.137, 7.668, 12.321], [6.096, 8.676, 11.659], [2.836, 5.643, 10.091], [0.463, 0.322, 13.652], [5.635, 9.435, 7.751], [4.702, 1.822, 6.743], [6.578, 3.609, 8.637], [3.113, 8.473, 7.614], [1.738, 6.583, 10.797], [2.689, 1.589, 12.942], [1.97, 3.516, 8.649], [2.783, 4.038, 9.976], [10.328, 1.296, 8.826], [8.047, 4.34, 6.446], [5.513, 2.67, 9.426], [7.188, 3.207, 7.168], [5.518, 9.542, 6.138], [3.578, 2.192, 23.047], [10.577, 0.722, 24.44], [5.419, 2.103, 18.686], [7.073, 2.191, 23.052], [5.322, 4.679, 24.817], [5.328, 7.12, 24.868], [8.825, 0.753, 20.943], [5.329, 9.928, 24.813], [0.291, 6.24, 18.889], [0.645, 8.894, 18.986], [8.869, 6.031, 20.964], [3.672, 10.066, 20.79], [10.488, 9.44, 16.09], [10.565, 5.007, 20.8], [10.574, 4.719, 22.86], [10.572, 7.443, 23.055], [10.583, 9.97, 22.856], [7.416, 0.8, 18.829], [1.83, 9.926, 24.811], [2.064, 7.342, 19.569], [3.575, 4.72, 22.862], [3.533, 4.722, 20.666], [10.575, 2.194, 23.054], [7.954, 7.324, 19.629], [1.886, 8.732, 21.197], [3.576, 7.44, 23.058], [8.823, 4.679, 24.816], [5.382, 0.261, 17.341], [7.08, 7.439, 23.049], [1.801, 2.204, 19.493], [8.823, 2.174, 19.461], [1.771, 6.034, 21.085], [1.83, 1.867, 24.864], [3.578, 0.721, 24.438], [7.11, 4.678, 20.795], [8.822, 7.123, 24.875], [9.624, 6.6, 16.435], [3.159, 0.938, 18.552], [8.944, 3.48, 21.132], [3.582, 9.965, 22.857], [7.076, 5.973, 24.444], [8.824, 3.309, 23.342], [6.927, 5.142, 15.515], [6.653, 8.882, 19.113], [2.232, 6.961, 12.292], [8.751, 8.748, 21.001], [7.074, 0.724, 24.443], [8.825, 8.559, 23.34], [5.301, 8.974, 21.312], [1.823, 4.675, 24.816], [8.83, 9.932, 24.808], [8.81, 8.562, 18.073], [7.207, 9.63, 17.235], [1.825, 8.556, 23.34], [3.667, 3.247, 19.232], [6.101, 2.81, 16.962], [2.612, 10.201, 16.044], [5.323, 1.872, 24.87], [5.325, 3.311, 23.342], [5.328, 8.557, 23.341], [1.819, 7.118, 24.87], [7.076, 9.969, 22.859], [10.571, 5.971, 24.446], [6.979, 10.175, 20.65], [6.357, 6.348, 20.205], [1.826, 3.309, 23.34], [3.573, 5.971, 24.447], [7.276, 8.229, 15.885], [8.824, 1.872, 24.869], [7.077, 4.717, 22.861], [10.589, 10.11, 20.638], [0.139, 3.704, 19.13], [10.582, 1.092, 19.15], [5.239, 0.852, 20.382], [8.228, 5.65, 18.391], [4.248, 5.62, 15.466], [3.078, 8.116, 14.318], [0.987, 0.318, 15.362], [3.702, 9.964, 17.475], [3.411, 7.174, 15.889], [1.934, 7.377, 17.123], [7.656, 2.531, 15.867], [1.897, 0.778, 20.881], [8.702, 6.228, 13.711], [9.796, 4.898, 17.682], [7.89, 0.743, 16.114], [0.459, 4.481, 16.221], [9.262, 3.023, 14.844], [1.814, 3.492, 21.117], [3.44, 8.913, 19.098], [3.567, 6.108, 19.289], [5.282, 3.895, 21.295], [5.591, 4.46, 14.323], [8.808, 3.196, 17.464], [6.933, 3.169, 19.477], [8.019, 6.667, 15.348], [6.436, 2.79, 14.351], [10.488, 8.122, 17.29]]}, "run_times": ["melt and quench of 2 cells with the learned potential PET-MAD, 64 runs (170 atoms): 2,083 to 6,668 s each on 4 vCPUs (AMD EPYC, Intel Xeon).", "r²SCAN relaxation, 128 runs (170 atoms): 102 to 1,479 s each on 16 vCPUs (AMD EPYC, Intel Xeon).", "HSE06 single point, 4 runs (170 atoms): 487 to 857 s each on 16 vCPUs (AMD EPYC, Intel Xeon)."]}